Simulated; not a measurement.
{"formula": "SrMg", "space_group": "Pm-3m", "property": "optical response and colour of a metal", "method": {"name": "r²SCAN", "program": "dft", "known_error": "In our tests on 21 metals, its reflectance near 633 nm missed the measured one by 4 percentage points in the median, but by 19 to 28 in copper, TiN and AuAl₂, and in an earlier test by 38 in VN."}, "notes": ["The spectrum is that of independent particles, without local fields or spin–orbit coupling. The free electrons' damping isn't calculated, but taken as 0.1 eV. The transitions between bands are smeared by 0.1 eV, and their lifetimes, which would smooth peaks and dips, are left out.", "A reflectance is a flat surface's at normal incidence, and the colour is that of its mirror reflection in daylight. They and ε are means over polarisations. The film is free-standing and has that mean ε, and the sunlight is AM1.5G. The sphere is far smaller than the wavelength, and a value for a range is a mean over photon energy. The dip is the lowest clear local minimum from 390 to 750 nm, and its place is only rough.", "The lowest plasmon is taken as the first energy at which ε₁ rises through zero with an ε₂ under 2, or under 5 if that zero is sharp. The strongest peak of energy loss can lie far higher. Over 8 eV ε₁ often grazes zero, so the plasmon can be many eV wide, and another zero could have counted. Its energy hasn't been tested against measurement."], "values": {"unscreened_plasma_energy_of_free_electrons_eV": 4.71, "lowest_plasmon_eV": 8.14, "interband_onset_eV": null, "reflectance_percent": {"450 nm": 58, "550 nm": 62, "633 nm": 53, "650 nm": 53}, "permittivity_at_633_nm": {"ε1": -3.9, "ε2": 12}, "dip_in_reflectance": {"wavelength_nm": 700, "reflectance_percent": 51}, "interband_ε2": {"0.5 eV": 55, "0.75 eV": 19, "1 eV": 12, "1.25 eV": 8.1, "1.5 eV": 8.2, "2 eV": 12, "3 eV": 4.6, "5 eV": 1.3}, "plasmonic_quality_−ε1/ε2_at_633_nm": 0.32, "colour_CIELAB": {"L*": 82, "a*": -6, "b*": 2, "C*": 7}, "sunlight_absorbed_by_an_opaque_piece_percent": 35, "daylight_through_a_10_nm_film_percent": 37, "absorption_of_a_small_sphere_in_water_um2_per_um3": {"400 to 700 nm": 35, "700 to 1350 nm": 10}, "mean_interband_ε2_from_800_to_2500_nm": 16}, "structure": {"cell": {"a": 4.197}, "sites": [["Sr", "1a", 0, 0, 0], ["Mg", "1b", 0.5, 0.5, 0.5]], "relaxed_in": "r²SCAN", "starting_structure": "a calculated one from the Materials Project"}, "ground_state": {"method": "r²SCAN", "program": "dft", "energy_above_hull_meV_per_atom": 37, "magnetic_order": "none"}, "notes_on_the_results": {"notes": ["With the transitions between bands, the lowest plasmon lies at 8.14 eV, where the mean ε₁ rises through zero and ε₂, with the free electrons' part, is 0.33.", "Up to 8 eV, the mean ε₂ of the transitions between bands has local peaks of 12 at 2.0 eV, 5.7 at 3.6 eV and 1.5 at 6.5 eV. It is already over 1 at 0.3 eV, the lowest energy that is looked at, so no onset is given. A clear window, in which it stays under 1 just above the plasmon, is looked for only where the plasmon lies under 5 eV.", "Between 0.5 and 5 eV, a small sphere of it in water absorbs with its most prominent peak at 4.28 eV, where its cross-section for each volume is 219 μm² per μm³ and ε is −2.9 + 1.8i. The sphere's plasmon needs ε₁ near −3.5 and a small ε₂.", "The remaining notes are on the crystal's structure and ground state.", "The crystal's relaxation began in space group Pmma with 4 atoms in the primitive cell, and ended within 0.03 Å of the higher symmetry of space group Pm-3m."]}, "run_times": {"this_property": ["r²SCAN single point with independent-particle optics (2 atoms, 864 k-points, 37 bands, k·p interpolation between the k-points): 16 s on 4 vCPUs (Intel Xeon)."]}}